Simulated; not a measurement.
{"formula": "Sc12Ni6Ga", "space_group": "Im-3", "property": "plasma frequency and Fermi velocity", "method": {"name": "r²SCAN", "program": "The DFT code and BoltzTraP2 26.3.1", "known_error": "In our tests on 28 metals, its plasma frequencies missed the measured ones by 13% in the median and were mostly too high, most of all in the magnets Fe and FeSn, at 1.7 and 2.6 times the measured."}, "notes": ["BoltzTraP2 interpolated the bands from 98 irreducible k-points. The sums over the Fermi surface are at 300 K, without spin–orbit coupling. The plasma frequency is Drude's, unscreened. All electrons are taken to have one mean free path λ, which isn't calculated. Correlations that make electrons heavier are left out.", "These are the figures of the magnetic order that is given, and can change much with that order."], "caution": "The crystal's structure or ground state is in some doubt; see the notes after the results.", "values": {"plasma_frequency_eV": 1.66, "rms_fermi_velocity_1e5_m_per_s": 1.54, "resistivity_times_mean_free_path_1e-16_ohm_m2": 30.9, "spin_polarisation_of_current_percent": 1}, "structure": {"cell": {"a": 8.952}, "sites": [["Sc", "24g", 0, 0.1883, 0.2954], ["Ni", "12e", 0.13, 0, 0.5], ["Ga", "2a", 0, 0, 0]], "relaxed_in": "r²SCAN", "starting_structure": "a calculated one from the Alexandria database"}, "ground_state": {"method": "r²SCAN", "program": "dft", "energy_above_hull_meV_per_atom": 23, "magnetic_order": "ferromagnetic", "kind_of_order_is_decided_in_this_method": false}, "notes_on_the_results": {"notes": ["The mean plasma frequency is 1.18 eV for the majority spin and 1.17 eV for the minority spin, which add in squares. In these sums the two spins have 0.30 and 0.54 states per eV and atom, with root-mean-square velocities of 1.82 and 1.35 × 10⁵ m/s. With one relaxation time, the current's spin polarisation is 1%, in favour of the majority spin.", "The remaining notes are on the crystal's structure and ground state.", "The magnetic order is undecided, since the lowest states are too close to rank with confidence. DFT often gives a metal weak moments that the real one lacks, so this one's may not be real."]}, "run_times": {"this_property": ["r²SCAN single point with band energies, 5 runs (19 atoms, 256 k-points, spin-polarised): from 22 s (bands at 18 k-points) to 2.1 min (bands at 320 k-points) on 16 vCPUs (AMD EPYC), summing to 5.2 min.", "BoltzTraP2, band interpolation and Boltzmann transport, 3 runs (19 atoms, 21 bands): from 4 s (18 irreducible k-points) to 6 s (98 irreducible k-points) on 4 vCPUs (AMD EPYC), summing to 14 s.", "Together these used 83 vCPU-minutes."]}}